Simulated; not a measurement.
{"formula": "V3Ir2Pt", "space_group": "P4/mmm", "property": "surface energy and work function", "of": {"face": "(1 0 3)", "termination": "V3Ir2Pt, with V3Ir2Pt at 2.20 Å beneath it as cut"}, "method": {"name": "r²SCAN on a slab", "program": "dft"}, "notes": ["The slab is bare and stoichiometric. A learned potential (PET-OMat) chose its cut and starting positions, from which r²SCAN relaxed it.", "The values leave out spin–orbit coupling."], "caution": "Some of these results are doubtful; see the notes after them.", "values": {"surface_energy_J_per_m2": null, "work_function_eV": null}, "structure": {"cell": {"a": 2.727, "c": 11.166}, "sites": [["V", "1a", 0, 0, 0], ["V", "2g", 0, 0, 0.3263], ["Ir", "2h", 0.5, 0.5, 0.1637], ["Pt", "1d", 0.5, 0.5, 0.5]], "relaxed_in": "r²SCAN", "starting_structure": "a calculated one from the Alexandria database", "slab": {"atoms": 60, "thickness_A": 11.0, "surface_cell": {"a": 5.45, "b": 13.84, "gamma": 90.0}}}, "ground_state": {"method": "r²SCAN", "program": "dft", "energy_above_hull_meV_per_atom": 46, "magnetic_order": "antiferromagnetic"}, "notes_on_the_results": {"notes": ["The slab, or the cell that it's set against, may not have kept the crystal's state of spins and orbitals. So its figures are unreliable, and none is given as a value.", "The cut breaks 21.2 V–Ir (2.65 to 2.66 Å), 10.6 V–Pt (2.73 Å), 7.9 V–V (2.73 Å), 5.3 Ir–Ir (2.73 Å) and 2.6 Pt–Pt (2.73 Å) bonds per nm², for the two new faces together.", "The remaining notes are on the crystal's structure and ground state.", "DFT often gives a metal weak moments that the real one lacks, so this one's may not be real."], "on_the_method": {"known_error": "None applies, since it gives no value."}}, "run_times": {"this_property": ["The learned potential PET-OMat, first guess at the structure, which DFT may not use (12 atoms): 9 s on 4 vCPUs (AMD EPYC).", "The learned potential PET-OMat, screening and relaxations of candidate slabs, 3 runs (at most 96 atoms): from 23 s (1 face) to 1.9 min (11 faces) on 16 vCPUs, summing to 2.9 min.", "r²SCAN relaxation in a fixed cell, 4 runs (spin-polarised, cell with vacuum): from 28 s (24 atoms, 49 k-points, 5 steps) to 21 min (60 atoms, 21 k-points, 16 steps) on 16 vCPUs, summing to 31 min.", "r²SCAN single point, 8 runs (spin-polarised): from 40 s (12 atoms, 1,350 k-points) to 13 min (48 atoms, 50 k-points, cell with vacuum) on 16 vCPUs, summing to 30 min.", "Together these used 17 vCPU-hours.", "These runs were for 4 cuts of its faces together."]}}